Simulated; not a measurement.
{"formula": "RaSrHfSnO6", "space_group": "F-43m", "property": "electric field gradients and quadrupole couplings", "method": {"name": "r²SCAN", "program": "dft", "known_error": "In our tests on 74 crystals, 83 quadrupole couplings of various elements lay typically 10% from the measured ones, and within 25% four times in five, though small ones can be far off."}, "notes": ["The gradients are for atoms at rest. Vzz is the tensor's principal value of largest size. A coupling is the size of eQVzz/h, for the isotope's tabulated quadrupole moment Q (Stone, IAEA, INDC(NDS)-0833, 2021).", "Spin–orbit coupling is left out, which can move the gradients at and beside Hf and Sn. In our tests it moved some heavy elements' by next to nothing, and Bi's in Bi₂Se₃ by over half.", "The remaining notes are on the crystal's structure and ground state.", "Nearly all the compounds of Ra from which the hull is built are copies of like elements' compounds, so a missing competing phase is likelier than usual.", "The gap in r²SCAN is typically 20 to 30% too narrow, by our tests."], "values": {"sites": {"Ra": {"Vzz_1e21_V_per_m2": 0.0}, "Sr": {"Vzz_1e21_V_per_m2": 0.0}, "Hf": {"Vzz_1e21_V_per_m2": 0.0}, "Sn": {"Vzz_1e21_V_per_m2": 0.0}, "O": {"Vzz_1e21_V_per_m2": 5.08, "asymmetry": 0.48, "Vzz_axis": "along ⟨100⟩ (along its bonds to Hf and Sn)", "isotope": "17O", "quadrupole_coupling_size_MHz": 3.14, "highest_NQR_line_MHz": 0.905}}}, "structure": {"cell": {"a": 8.29}, "sites": [["Ra", "4a", 0, 0, 0], ["Sr", "4b", 0.5, 0.5, 0.5], ["Hf", "4c", 0.25, 0.25, 0.25], ["Sn", "4d", 0.75, 0.75, 0.75], ["O", "24g", 0.5006, 0.25, 0.25]], "relaxed_in": "r²SCAN", "starting_structure": "a guess, made by putting other elements into another crystal's structure, with its cell estimated from like compounds, by learned potentials and a fit to DFT's volumes"}, "ground_state": {"method": "r²SCAN", "program": "dft", "energy_above_hull_meV_per_atom": 26, "magnetic_order": "none"}, "notes_on_the_results": {"notes": ["By Löwdin's projections, O's p orbital along the axis of Vzz holds 1.59 electrons, and the two across it 1.73 each on average. These counts move charge from anions to cations, so they compare only between sites with like neighbours, and to about 0.03 electron. In our tests an imbalance of under 0.2 electron followed the gradient poorly."]}, "run_times": {"this_property": ["r²SCAN single point with electric field gradients (10 atoms, 7×7×7 k-mesh): 17 s on 4 vCPUs (Intel Xeon).", "r²SCAN single point (10 atoms, 7×7×7 k-mesh): 16 s on 4 vCPUs (Intel Xeon).", "Together these used 2.2 vCPU-minutes."]}}